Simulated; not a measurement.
{"formula": "VRu", "space_group": "Pm-3m", "property": "thermal expansion", "method": {"name": "the quasi-harmonic approximation to first order (Grüneisen's relation), by finite displacements in r²SCAN", "program": "The DFT code for the forces and stresses, with our own scripts for the phonons and their sums", "known_error": "In our test of r²SCAN on 24 metals, mostly elements, the mean coefficient near 300 K was typically 10% from the measured one, and nine in ten were within 27%."}, "notes": ["The phonons are frozen waves at 12 special wavevectors, in supercells of up to 12 atoms, with the crystal pulled and pushed by up to 0.8%.", "The modes and the stiffness are kept as at 0 K, so above 300 K a real crystal's coefficient usually rises further than these do.", "The full quasi-harmonic approximation, which lets the crystal soften as it swells and here, as a simplification, takes each frequency as a straight line in the strain, is no surer than the first order.", "The listed modes are at the volume of 0 K, and their Grüneisen parameters are for pressure from all sides. A single mode's is less sure than a group's, above all at a low frequency.", "Left out are defects, melting and other changes of phase, and any anharmonicity beyond the modes' shift with strain.", "The spins are held in their order of 0 K at every temperature, so the change of volume as that order is lost, as in Invar, is left out too, as is their heat capacity.", "In our test of r²SCAN on magnetic metals, the mean coefficient was 1% too high for Fe, 18% too high for Co, 19% too low for Ni (against values from memory), and 2.4 times the measured one for Cr, which is near its Néel point.", "A mean coefficient is over the directions, and at one temperature unless a range is named. The bulk moduli are Reuss's bound. Those at 0 and 300 K are the static lattice's at those temperatures' volumes, so they have only the softening that comes from swelling. The modes are grouped by frequency, and their Grüneisen parameters are weighted by heat capacity. Those, the thermal pressures and any compliances are at the volume of 0 K with zero-point motion, and the mean coefficient is the thermal pressure over three times the modulus there.", "Wavevectors q are in the reciprocal axes of the conventional cell.", "The remaining notes are on the crystal's structure and ground state.", "A real form can lie above another if it is made at high pressure or temperature. DFT can also misrank two forms, as r²SCAN puts rutile above anatase, and hcp Co above bcc.", "r²SCAN can give a metal moments that are too large, or that the real one lacks, and can choose the wrong order."], "structure": {"cell": {"a": 2.997}, "sites": [["V", "1a", 0, 0, 0], ["Ru", "1b", 0.5, 0.5, 0.5]], "relaxed_in": "r²SCAN", "starting_structure": "a calculated one from the Materials Project"}, "values": {"mean_linear_expansion_at_300_K_1e-6_per_K": 7.6, "mean_linear_expansion_by_temperature_1e-6_per_K": {"100 K": 4.9, "200 K": 7.0, "300 K": 7.6, "400 K": 7.9, "500 K": 8.0, "700 K": 8.1, "1000 K": 8.2, "1300 K": 8.2}, "mean_linear_expansion_from_300_to_1000_K_1e-6_per_K": 8.0, "fully_quasi_harmonic_expansion_at_300_K_1e-6_per_K": 8.0, "mean_gruneisen_parameter_at_300_K": 1.89, "mean_frequency_by_third_of_the_modes_cm-1": {"lowest": 102, "middle": 167, "highest": 246}, "gruneisen_parameter_by_third_of_the_modes": {"lowest": 1.6, "middle": 2.2, "highest": 2.1}, "part_of_mean_expansion_by_third_of_the_modes_1e-6_per_K": {"lowest": 2.2, "middle": 2.8, "highest": 2.6}, "thermal_pressure_at_300_K_MPa_per_K": 5.6, "zero_point_swelling_percent_of_volume": 0.31, "volume_at_300_K_Å3_per_atom": 13.56, "density_at_300_K_g_per_cm3": 9.31, "static_bulk_modulus_GPa": 249, "bulk_modulus_at_0_K_GPa": 246, "bulk_modulus_at_300_K_GPa": 241, "heat_capacity_at_constant_pressure_at_300_K_J_per_K_mol_atoms": 24.4, "specific_heat_at_300_K_J_per_g_K": 0.322, "electrons_part_of_heat_capacity_J_per_K_mol_atoms": 0.7, "calculated_wavevectors": [{"at": "q = (1/6, 0, 0)", "percent_of_zone": 3.7, "modes_as_cm-1_and_gruneisen_parameter": [[61, 1.5], [61, 1.5], [96, 3.5], [166, 3.5], [166, 3.5], [177, 2.85]]}, {"at": "X", "percent_of_zone": 1.9, "modes_as_cm-1_and_gruneisen_parameter": [[129, 1.5], [129, 1.5], [144, 3.9], [192, 1.85], [192, 1.85], [309, 0.93]]}, {"at": "q = (1/6, 1/6, 0)", "percent_of_zone": 7.4, "modes_as_cm-1_and_gruneisen_parameter": [[61, 0.9], [83, 1.6], [125, 3.0], [176, 2.81], [198, 3.02], [208, 1.8]]}, {"at": "q = (1/3, 1/6, 0)", "percent_of_zone": 14.8, "modes_as_cm-1_and_gruneisen_parameter": [[87, 1.5], [115, 1.9], [132, 2.4], [172, 2.42], [210, 2.61], [259, 1.46]]}, {"at": "q = (1/2, 1/6, 0)", "percent_of_zone": 7.4, "modes_as_cm-1_and_gruneisen_parameter": [[97, 3.2], [128, 2.0], [131, 1.2], [179, 2.25], [222, 2.55], [293, 1.34]]}, {"at": "q = (1/2, 1/3, 0)", "percent_of_zone": 7.4, "modes_as_cm-1_and_gruneisen_parameter": [[93, 1.6], [123, 0.8], [125, 2.0], [165, 2.5], [254, 2.54], [277, 2.1]]}, {"at": "M", "percent_of_zone": 1.9, "modes_as_cm-1_and_gruneisen_parameter": [[118, 0.9], [118, 0.9], [121, 2.0], [163, 2.6], [268, 2.48], [268, 2.48]]}, {"at": "q = (1/3, 1/6, 1/6)", "percent_of_zone": 14.8, "modes_as_cm-1_and_gruneisen_parameter": [[81, 2.6], [107, 1.3], [123, 1.6], [206, 2.24], [213, 2.6], [252, 1.73]]}, {"at": "q = (1/3, 1/3, 1/6)", "percent_of_zone": 14.8, "modes_as_cm-1_and_gruneisen_parameter": [[90, 0.8], [106, 1.0], [140, 1.9], [201, 2.19], [247, 1.97], [248, 2.49]]}, {"at": "q = (1/2, 1/3, 1/6)", "percent_of_zone": 14.8, "modes_as_cm-1_and_gruneisen_parameter": [[101, 1.4], [126, 0.9], [156, 2.0], [193, 2.05], [251, 2.37], [270, 2.01]]}, {"at": "q = (1/2, 1/3, 1/3)", "percent_of_zone": 7.4, "modes_as_cm-1_and_gruneisen_parameter": [[145, 1.5], [155, 1.4], [185, 2.07], [231, 1.61], [245, 2.28], [261, 1.97]]}, {"at": "q = (1/2, 1/2, 1/3)", "percent_of_zone": 3.7, "modes_as_cm-1_and_gruneisen_parameter": [[175, 1.59], [175, 1.59], [187, 2.06], [228, 1.74], [261, 1.91], [261, 1.91]]}]}, "measured": ["Measured: volume 13.37 Å³/atom (diffraction).", "Measured: volume 13.50 Å³/atom (diffraction)."], "ground_state": {"method": "r²SCAN", "program": "dft", "energy_above_hull_meV_per_atom": 16, "magnetic_order": "ferromagnetic"}, "notes_on_the_results": {"notes": ["As a check, a set that samples the zone more coarsely (5 special wavevectors, in supercells of up to 8 atoms) gives a mean coefficient of 7.6 × 10⁻⁶/K and a mean Grüneisen parameter of 1.89, both at 300 K. Both sets were chosen by the learned potential PET-OMAD, which gives 10.6 × 10⁻⁶/K for the mean coefficient at 300 K, on a structure that the potential relaxed and DFT didn't.", "In the coarser set of wavevectors, the Grüneisen parameters of the groups of modes differ by up to 0.22, and their mean frequencies by up to 1%.", "No mode at these wavevectors has a negative Grüneisen parameter.", "In DFT the crystal has no imaginary mode at the wavevectors that were calculated for these numbers, near the volume that zero-point motion gives it. The electrons are smeared by 0.25 eV, which can hide an instability that comes from states near the Fermi level. The crystal is stable throughout the zone in the learned potential PET-OMAD, on a structure that the potential relaxed and DFT didn't. But in the learned potentials PET-MAD and PET-OMat, which relax the structure in place of DFT, the crystal has imaginary modes of 26i and 39i cm⁻¹ at rest or under a slight strain. None of the distortions that DFT tried, which a separate search in learned potentials chose and which were frozen in with nothing relaxed, lowers its energy by as much as 0.3 meV per atom. If it has a very soft mode after all, so few wavevectors miss what that adds.", "The wavevectors were chosen without spins, as the moments are small.", "A separate calculation of its harmonic spectrum, by frozen waves, found no imaginary mode at its own wavevectors.", "The remaining notes are on the crystal's structure and ground state.", "Another structure of this formula, one from OQMD in space group Pmma, lies 6 meV per atom below the crystal."]}, "run_times": {"this_property": ["The learned potential PET-OMat, relaxation, and quasi-harmonic phonons in supercells (2-atom unit cell): 26 s on 4 vCPUs (AMD EPYC).", "The learned potential PET-OMAD, relaxation, and quasi-harmonic phonons in supercells (2-atom unit cell): 27 s on 4 vCPUs (AMD EPYC).", "The learned potential PET-MAD, relaxation, and quasi-harmonic phonons in supercells (2-atom unit cell): 34 s on 4 vCPUs (AMD EPYC).", "The learned potential PET-OMat, search for soft phonons and shears in small supercells, with nothing relaxed (2-atom unit cell, 13 irreducible q-points): 18 s on 4 vCPUs (AMD EPYC).", "The learned potential PET-MAD, search for soft phonons and shears in small supercells, with nothing relaxed (2-atom unit cell, 13 irreducible q-points): 21 s on 4 vCPUs (AMD EPYC).", "r²SCAN single point, 15 runs (spin-polarised): from 17 s (2 atoms, 8,788 k-points) to 40 s (4 atoms, 486 k-points) on 4 vCPUs (AMD EPYC), summing to 6.2 min.", "r²SCAN single point, 41 runs (spin-polarised): from 10 s (6 atoms, 1,080 k-points) to 43 s (12 atoms, 162 k-points) on 16 vCPUs (AMD EPYC), summing to 21 min.", "Together these used 6.1 vCPU-hours."]}}